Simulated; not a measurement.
{"formula": "LiTlPaS4", "space_group": "P2_1/m", "property": "band gap", "method": {"name": "HSE06, without phonons or spin–orbit coupling, but for the values that name the coupling", "program": "dft", "known_error": "In our tests HSE06 closed several narrow gaps, of up to 0.3 eV, and an optical one of 0.75 eV. A zero can also be false where the real crystal has a lower symmetry."}, "notes": ["The calculation keeps the crystal's symmetry, so it could miss a gap that needs orbitals or charges to order, or atoms to pair.", "The remaining notes are on the crystal's structure and ground state.", "Few compounds of Pa have been made, so a missing competing phase is likelier than usual."], "structure": {"cell": {"a": 6.911, "b": 5.363, "c": 9.172, "beta": 109.13}, "sites": [["Li", "2e", 0.239, 0.25, 0.2938], ["Tl", "2e", 0.7353, 0.25, 0.9584], ["Pa", "2e", 0.734, 0.25, 0.4385], ["S", "2e", 0.4277, 0.25, 0.5691], ["S", "2e", 0.4741, 0.25, 0.1614], ["S", "4f", 0.0237, 0.0164, 0.6924]], "relaxed_in": "r²SCAN", "starting_structure": "a calculated one from the Alexandria database"}, "values": {"band_gap_eV": 0.0, "band_gap_with_spin_orbit_eV": 0.0}, "ground_state": {"method": "r²SCAN", "program": "dft", "energy_above_hull_meV_per_atom": 67, "band_gap_eV": 0.0, "band_gap_with_spin_orbit_eV": 0.0, "magnetic_order": "none"}, "notes_on_the_results": {"notes": ["When HSE06 is made self-consistent with spin–orbit coupling, there is still no gap."]}, "run_times": {"this_property": ["HSE06 single point with band energies (14 atoms, 50 k-points, bands at 10 k-points): 4.8 min on 16 vCPUs (Intel Xeon).", "HSE06 single point (14 atoms, 50 k-points): 94 s on 16 vCPUs (Intel Xeon).", "r²SCAN+SOC single point with band energies (14 atoms, 90 k-points, with a search for the band edges over many further k-points): 11 s on 16 vCPUs (AMD EPYC).", "HSE06+SOC single point with band energies (14 atoms, 50 k-points, bands at 2 k-points): 19 min on 32 vCPUs (Intel Xeon).", "Together these used 12 vCPU-hours."]}}